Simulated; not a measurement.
{"formula": "Ca2SnBi", "space_group": "P4/mmm", "property": "orbital make-up of the electronic states", "method": {"name": "r²SCAN+rVV10, with Löwdin's projections of the states", "program": "our DFT code", "known_error": "In our tests on 61 crystals, our DFT code and VASP agreed within 0.05 eV on a centre and 1 point on a share nine times in ten, but another choice of orbitals often changes a share by 10 to 60% of itself, and typically moves a centre by 0.1 eV, or by 0.3 for an early metal's d and 0.7 for a metal's p."}, "notes": ["Our DFT code projects the states on free atoms' orbitals, made orthogonal by Löwdin's method, and our own script averages over energy, so counts and shares are approximate.", "A shell's centre is the mean energy of the middle 80% of its filled states, over all its element's atoms, and its marks are the means around their 10% and 90% points. Its count includes its share of the bonds, so a formally empty shell has one too.", "Energies are from the Fermi level, and states are counted down to −17 eV. A shell may have gaps between its marks, so its centre is a mean and needn't be a level. Weight in a distant band can pull a mark far out, and the centre too.", "Densities of states are of both spins, and are converged to about 5%, except beside narrow peaks and in dips. Those at the Fermi level are averaged over about 0.1 eV, so beside a steep edge they take in its tail.", "The rest of the states lies in shells that aren't named, such as most elements' outer s, or in no orbital, as between the atoms. Most metals' empty p shells aren't projected on, so their neighbours' counts and shares take in part of that weight.", "The empty d shell of Ca is projected on for the shares, and not for the counts.", "The d shell of Ca is wide enough to take in part of the neighbours' states, so its weight at the Fermi level can be too high.", "These states are calculated without spin–orbit coupling, which would split Bi 6p and Sn 5p."], "structure": {"cell": {"a": 5.113, "c": 4.421}, "sites": [["Ca", "2e", 0, 0.5, 0.5], ["Sn", "1a", 0, 0, 0], ["Bi", "1c", 0.5, 0.5, 0]], "relaxed_in": "r²SCAN+rVV10", "starting_structure": "a calculated one from the Alexandria database"}, "values": {"filled_shells": {"Sn 5s": {"electrons_per_atom": 1.8, "centre_eV": -7.15, "lower_mark_eV": -7.8, "upper_mark_eV": -3.4}, "Sn 5p": {"electrons_per_atom": 3.5, "centre_eV": -1.98, "lower_mark_eV": -3.9, "upper_mark_eV": -0.4}, "Bi 6s": {"electrons_per_atom": 1.9, "centre_eV": -11.2, "lower_mark_eV": -11.5, "upper_mark_eV": -7.8}, "Bi 6p": {"electrons_per_atom": 4.2, "centre_eV": -2.66, "lower_mark_eV": -4.5, "upper_mark_eV": -1.2}}, "states_at_the_fermi_level_per_eV_per_atom": 0.37, "mean_states_per_eV_per_atom_in_ranges_from_the_fermi_level": {"−1.5 to 0 eV": 0.41, "−0.3 to 0 eV": 0.41, "0 to 0.3 eV": 0.36, "0 to 1.5 eV": 0.52}, "shares_at_the_fermi_level_percent": {"Sn 5p": 44, "Ca 3d": 27, "Bi 6p": 19, "Sn 5s": 2, "Bi 6s": 2, "the rest": 5}, "states_at_the_fermi_level_per_eV_per_atom_of_its_element": {"Ca 3d": 0.2, "Sn 5s": 0.035, "Sn 5p": 0.66, "Bi 6s": 0.032, "Bi 6p": 0.29}}, "ground_state": {"method": "r²SCAN+rVV10", "program": "our DFT code", "energy_above_hull_meV_per_atom": 100, "magnetic_order": "none"}, "notes_on_the_results": {"notes": ["Within 1.5 eV of the Fermi level the density of states, per eV and atom and averaged over about 0.1 eV, is highest (1.04) at the upper end of that range. Within 1.5 eV of the Fermi level it is lowest (0.26) at −1.10 eV."]}, "run_times": {"this_property": ["Our DFT code, r²SCAN+rVV10 single point with density of states, 2 runs (4 atoms, 392 k-points, 2,535-point k-mesh for the density of states): 36 to 37 s each on 4 vCPUs (Intel Xeon).", "Of these, the runs added for the analysis of the shells (methods run: r²SCAN+rVV10) used 2.4 vCPU-minutes.", "Of these, the runs added for the analysis of the Fermi level (methods run: r²SCAN+rVV10) used 2.5 vCPU-minutes.", "A calculation may also rest on runs that weren't added for it."]}}